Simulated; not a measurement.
{"formula": "BaCu2Se2", "space_group": "Pnma", "property": "doping limits", "method": {"name": "r²SCAN supercells of the charged native defects, at one k-point, corrected for their size, and set against HSE06's band edges", "program": "VASP 6.6.1, with our DFT code for the band edges and the permittivity, and pydefect 0.10.1 for the correction", "known_error": "Where two crystals' limits differed by 0.75 eV or more, the one with the lower value had reached the higher measured carrier density in 26 of 26 p-type pairs, mostly against three oxides, and 36 of 47 n-type ones, and in wide gaps the limits can be too hopeful by 0.7 eV or more."}, "notes": ["The limits are from vacancies of Ba, Cu and Se; interstitial Ba, Cu and Se; the antisites Se on Ba, Se on Cu, Ba on Se, Ba on Cu, Cu on Se and Cu on Ba. Net charges are in brackets, with any spin. With its electrons paired, each is taken at its usual charges, or, if it has none, at growing charges of both signs, up to one that is too great for it, and beyond 4 only as far as its ions' full charges lead. Unpaired electrons are tried where one of those states has a level for them. A listed state needn't be the defect's stable one anywhere in the gap, and at a high charge may include carriers that the host traps beside it. The supercell has 60 atoms, and its images lie 9.6 Å apart. There, at one mean-value k-point, away from Γ, VASP relaxed 83 defect structures with PBEsol, and then, with r²SCAN, each defect's best at each charge that it held. A relaxation stops, often at its first step in the second functional, once it is predicted to gain under 4 meV more in the first or 8 meV in the second, and that gain is counted. One that runs out of steps may have up to 50 meV left. The size correction (after Kumagai and Oba) uses a static permittivity of 15.8 to 17.5 by axis.", "A limit is the Fermi level at which the first of these native defects costs nothing, and says nothing of whether a dopant dissolves or is shallow.", "The remaining notes are on the crystal's structure and ground state.", "r²SCAN puts Cu's and Ag's filled d levels too high, so such a compound's gap is typically 0.6 to 1.1 eV too narrow, and can close."], "values": {"host_band_gap_eV": 1.69, "p_type_limit_above_valence_band_eV": -0.61, "n_type_limit_below_conduction_band_eV": 1.25, "growth_for_these_limits": "the best for each doping"}, "structure": {"cell": {"a": 9.576, "b": 4.198, "c": 10.783}, "sites": [["Ba", "4c", 0.2414, 0.25, 0.1772], ["Cu", "4c", 0.0555, 0.25, 0.8885], ["Cu", "4c", 0.0783, 0.25, 0.4572], ["Se", "4c", 0.341, 0.25, 0.4608], ["Se", "4c", 0.4788, 0.25, 0.8309]], "relaxed_in": "r²SCAN", "starting_structure": "a measured one from the Crystallography Open Database"}, "ground_state": {"method": "r²SCAN", "program": "our DFT code", "energy_above_hull_meV_per_atom": 1, "magnetic_order": "none"}, "notes_on_the_results": {"notes": ["Aligned by the mean electrostatic potential, HSE06's valence-band top lies 0.58 eV below r²SCAN's, and its conduction-band bottom 0.12 eV above r²SCAN's, whose gap is 0.98 eV with the supercell's settings. The chemical potentials are bounded by the crystal's competing phases, calculated in our DFT code with r²SCAN at 0 K. Any lower form of its own formula is ignored.", "p-type limit: −0.61 eV, counted from the valence-band top into the gap, and so inside the band. Only with the Fermi level there would interstitial Cu (+) cost nothing. This is in the growth that favours p-type doping most, with chemical potentials, counted from the elements at 0 K, of −4.30 eV for Ba, 0.00 eV for Cu and −0.48 eV for Se, in equilibrium with elemental Cu, solid BaSe from the Materials Project and solid Cu₃Se₂ from the Materials Project.", "In that growth, with the Fermi level at the valence-band top, the formation energies, in the order in which the donors would pin it, are 0.61 eV for interstitial Cu (+), 1.92 eV for the Se vacancy (2+), 6.58 eV for Ba on Se (4+), 6.75 eV for Ba on Se (3+, spin 1/2), 2.35 eV for Cu on Se (+), 2.70 eV for the Se vacancy (+, spin 1/2), 7.04 eV for Ba on Se (2+), 3.64 eV for Ba on Cu (+) and 8.23 eV for Ba on Se (+, spin 1/2). For interstitial Ba (2+) there is only a rough estimate from PBEsol, by which it would pin the Fermi level later. Interstitial Cu (+) has 3 Se at 2.29 to 2.49 Å and 3 Cu at 2.42 to 2.59 Å.", "n-type limit: 1.25 eV, counted from the conduction-band bottom into the gap. With the Fermi level there, the Cu vacancy (−) costs nothing. This is in the same growth.", "In that growth, with the Fermi level at the conduction-band bottom, the formation energies, in the order in which the acceptors would pin it, are −1.25 eV for the Cu vacancy (−), −2.06 eV for the Ba vacancy (2−), −1.73 eV for Se on Ba (3−, spin 1/2), −0.57 eV for Cu on Ba (−), −1.98 eV for Se on Ba (4−), −0.37 eV for Se on Ba (2−, spin 1), 1.84 eV for interstitial Se (2−), 3.42 eV for Cu on Se (3−), 2.86 eV for the Se vacancy (2−), 2.89 eV for Cu on Se (2−, spin 1/2), 1.71 eV for Se on Ba (−, spin 1/2), 2.19 eV for interstitial Se (−, spin 1/2), 2.64 eV for the Se vacancy (−, spin 1/2), 2.72 eV for Cu on Se (−), 11.39 eV for Ba on Se (2−) and 10.91 eV for Ba on Se (−, spin 1/2). Where a defect costs more at a greater charge, by these energies it never takes that charge with the Fermi level in the gap. For Ba on Se (4−) there is only a rough estimate from PBEsol, by which it would pin the Fermi level later. Around the Cu vacancy (−), its 4 nearest Se (at first 2.45 to 2.62 Å away) move about 0.05 Å outwards.", "Se on Ba (2+), Se on Ba (+), Se on Cu (3+), Se on Cu (+), Se on Cu (2+), Cu on Se (3+) and Cu on Se (2+) are left out, since each doesn't hold that charge here, and takes electrons from the valence band or from distant atoms. Whether a defect holds a charge was tested only in PBEsol or r²SCAN, so a state that is left out might be held with the Fermi level between r²SCAN's band edge and HSE06's. The p-type limit lies beyond r²SCAN's own band edge, so such a state could pin the Fermi level sooner. A hole or an electron in a wide orbital that is made of a band's own states is taken to move with that band's edge from r²SCAN to HSE06. The formation energies above include that change, which is 0.58 eV for Se on Ba (2−, spin 1), 1.75 eV for Se on Ba (−, spin 1/2), 0.49 eV for Ba on Se (2−) and 0.37 eV for Ba on Se (−, spin 1/2).", "The remaining notes are on the crystal's structure and ground state.", "An estimate puts this formula's other structure higher. It rests on a stored DFT result in our DFT code's r²SCAN+D3, shifted by a fit to the scale of our DFT code's r²SCAN. Only the shift depends on a structure that a learned potential relaxed."]}, "run_times": {"this_property": ["Our DFT code, r²SCAN single point (20 atoms, 24 k-points): 17 s on 4 vCPUs (AMD EPYC).", "Our DFT code, HSE06 single point (20 atoms, 63 k-points): 2.5 min on 32 vCPUs (AMD EPYC).", "Our DFT code, r²SCAN single point with band energies (20 atoms, 63 k-points, bands at 4 k-points): 33 s on 4 vCPUs (AMD EPYC).", "Our DFT code, r²SCAN DFPT Γ-point phonons, permittivity and Born charges with their ground state (20 atoms, 60 k-points, 220-point k-mesh for the density and further k-points of its own for the field's response): 11 min on 16 vCPUs (AMD EPYC).", "pydefect, finite-size charge corrections, 112 runs: 2 to 4 s each on 4 vCPUs, summing to 4.4 min.", "Its runs, timed or not, include those on the perfect crystal, and any on an element, but not those behind its hull of competing phases."]}}